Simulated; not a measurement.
{"formula": "Sr4RhTi3O12", "space_group": "C2/m", "property": "band gap", "method": {"name": "HSE06, without phonons or spin–orbit coupling", "program": "dft", "known_error": "In our one test on a magnet of a 4d or 5d metal HSE06's gap was about 2 eV wider than the measured one, and in 44 magnetic insulators of 3d metals it missed by 0.7 eV on average."}, "notes": ["Whether the gap is direct is left open, since the calculated cell is nearly 4 copies of a smaller one, whose bands it folds together.", "An atomic sphere holds only a third to three quarters of a 4d or 5d ion's spin.", "The remaining notes are on the crystal's structure and ground state.", "Without a U, r²SCAN can turn an insulating oxide or halide with moments into a metal.", "r²SCAN can give a metal moments that are too large, or that the real one lacks, and can choose the wrong order."], "caution": "Some of these results are doubtful; see the notes after them.", "structure": {"cell": {"a": 7.782, "b": 7.837, "c": 7.823, "beta": 90.02}, "sites": [["Sr", "8j", 0.2497, 0.2501, 0.2517], ["Rh", "2a", 0, 0, 0], ["Ti", "2b", 0, 0.5, 0], ["Ti", "2c", 0, 0, 0.5], ["Ti", "2d", 0, 0.5, 0.5], ["O", "4g", 0, 0.2528, 0], ["O", "4h", 0, 0.2508, 0.5], ["O", "4i", 0.0211, 0, 0.7463], ["O", "4i", 0.2502, 0, 0.4803], ["O", "4i", 0.2507, 0, 0.0209], ["O", "4i", 0.4804, 0, 0.7498]], "relaxed_in": "r²SCAN", "starting_structure": "a guess, made by putting other elements into another crystal's structure, and relaxing or resizing it with learned potentials"}, "values": {"band_gap_eV": 0.71, "gap_type": null, "least_direct_gap_eV": null, "sizes_of_the_largest_moments_within_atomic_spheres_μB": {"Rh": 0.55}}, "ground_state": {"method": "r²SCAN", "program": "dft", "energy_above_hull_meV_per_atom": 3, "band_gap_eV": 0.0, "magnetic_order": "ferromagnetic"}, "notes_on_the_results": {"notes": ["HSE06 can hold up moments and open a false gap in a compound of a 4d or 5d metal that is really a metal, as many ruthenates and molybdates are.", "The structure was relaxed as a metal's, since r²SCAN leaves it no gap.", "The remaining notes are on the crystal's structure and ground state.", "The crystal's relaxation began in space group P-1 with 20 atoms in the primitive cell, and ended within 0.03 Å of the higher symmetry of space group C2/m.", "The ground state's Fermi level lies about 0.6 eV below a gap of about 1.0 eV, with 1 hole between them for every 20 atoms.", "The ground state leaves out spin–orbit coupling, which is strong on Rh, and can change or remove the moments, and with them the order and any gap."]}, "run_times": {"this_property": ["HSE06 single point with band energies, 2 runs (20 atoms, 64 k-points, bands at 7 k-points, spin-polarised): 3.7 to 4.2 min each on 16 vCPUs (AMD EPYC).", "PBEsol+U single point, 6 runs (20 atoms, 12 k-points, spin-polarised): 9 to 12 s each on 4 vCPUs (AMD EPYC), summing to 65 s.", "PBEsol+U search for the lowest filling of the orbitals (20 atoms, 12 k-points, spin-polarised, light settings): 2.6 min on 4 vCPUs (AMD EPYC).", "HSE06 single point with band energies (20 atoms, 64 k-points, bands at 7 k-points, spin-polarised): 22 min on 16 vCPUs (AMD EPYC).", "Together these used 8.2 vCPU-hours."]}}